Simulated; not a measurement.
{"formula": "Y2Cu3Ga", "space_group": "Fmmm", "property": "electric field gradients and quadrupole couplings", "method": {"name": "r²SCAN", "program": "dft", "known_error": "In our tests on 74 crystals, 83 quadrupole couplings of various elements lay typically 10% from the measured ones, and within 25% four times in five, though small ones can be far off."}, "notes": ["The gradients are for atoms at rest. Vzz is the tensor's principal value of largest size. A coupling is the size of eQVzz/h, for the isotope's tabulated quadrupole moment Q (Stone, IAEA, INDC(NDS)-0833, 2021). A site's number counts its element's sites in the structure's order."], "caution": "Some of these results are doubtful; see the notes after them.", "values": {"sites": {"Y1": {"Vzz_1e21_V_per_m2": -3.91, "asymmetry": 0.42}, "Y2": {"Vzz_1e21_V_per_m2": -4.21, "asymmetry": 0.78}, "Cu1": {"Vzz_1e21_V_per_m2": 5.11, "asymmetry": 0.27, "Vzz_axis": "along a", "isotope": "63Cu", "quadrupole_coupling_size_MHz": 27.2, "highest_NQR_line_MHz": 13.8}, "Cu2": {"Vzz_1e21_V_per_m2": 6.41, "asymmetry": 0.25, "Vzz_axis": "along a", "isotope": "63Cu", "quadrupole_coupling_size_MHz": 34.1, "highest_NQR_line_MHz": 17.2}, "Ga": {"Vzz_1e21_V_per_m2": 6.46, "asymmetry": 0.17, "isotope": "69Ga", "quadrupole_coupling_size_MHz": 26.7, "highest_NQR_line_MHz": 13.4}}}, "structure": {"cell": {"a": 7.339, "b": 8.421, "c": 14.689}, "sites": [["Y", "8f", 0.25, 0.25, 0.25], ["Y", "8g", 0.2405, 0, 0], ["Cu", "8i", 0, 0, 0.1669], ["Cu", "16m", 0, 0.2489, 0.4171], ["Ga", "8i", 0, 0, 0.3345]], "relaxed_in": "r²SCAN", "starting_structure": "a calculated one from the Alexandria database"}, "ground_state": {"method": "r²SCAN", "program": "dft", "energy_above_hull_meV_per_atom": 39, "magnetic_order": "none"}, "notes_on_the_results": {"notes": ["By Löwdin's projections, Cu1's d orbitals hold 9.71 electrons, and dxy + dx²−y² − (dxz + dyz)/2 − dz² is −0.02, with z along the axis of Vzz; Cu2's d orbitals hold 9.72 electrons, and dxy + dx²−y² − (dxz + dyz)/2 − dz² is −0.02, with z along the axis of Vzz. These counts move charge from anions to cations, so they compare only between sites with like neighbours, and to about 0.03 electron. A positive imbalance makes Vzz more positive, but uneven p orbitals, which aren't counted, often outweigh it.", "At Y1, Y2 and Ga, a coarser mesh of k-points may change the gradient by up to a quarter, or by 0.04 × 10²¹ V/m² where it is small."]}, "run_times": {"this_property": ["r²SCAN single point with electric field gradients (12 atoms, 864 k-points): 26 s on 16 vCPUs (AMD EPYC).", "r²SCAN single point with electric field gradients (12 atoms, 384 k-points): 43 s on 4 vCPUs (AMD EPYC).", "r²SCAN single point (12 atoms, 384 k-points): 59 s on 4 vCPUs (AMD EPYC).", "Together these used 14 vCPU-minutes."]}}